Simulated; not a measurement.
{"property": "migration barrier of a dopant or an impurity", "host": "SiC", "host_structure": "3C", "guest": "Co", "defect": "interstitial Co", "charge": 0, "unpaired_electrons": 1, "choice_of_charge": "A rough first look in r²SCAN tried the charges +3, +2, +1 and 0. This one was taken as the lowest of those over part of the gap. It needn't be the stable one at a given Fermi level.", "definition": "The highest point of the lowest path that was found on which the guest can travel without end in at least one direction, counted from the defect's lowest form (a form is a relaxed local minimum), at a fixed charge and spin. As for diffusion in equilibrium, the path needn't pass through that form, though a guest that starts there has to get out of it first. The guest may take a host atom's site while that atom stays beside it (within 3.3 Å for the lowest form, unless the path has a lower one, and about 4.7 Å on the way, or 0.3 Å more in the larger cell). It leaves out the energy to form the defect, and any trapping at others.", "method": "Plane-wave PAW DFT in our DFT code, on the host's r²SCAN lattice, with the supercell fixed and all atoms free. Forms were relaxed from many starts and joined by climbing-image elastic bands, in r²SCAN at 420 eV, in 128 sites with one mean-value k-point. The search then went on from its low forms and hops in 250 sites with one mean-value k-point. In all it took 62 relaxations and 26 bands in r²SCAN. r²SCAN's barrier is from single points on the deciding structures, at 520 eV with 2×2×2 k-points. HSE06's adds to each of those the change from r²SCAN to HSE06 in the 128-site cell, where both relaxed the forms and the bands. HSE06 had no search of its own. The number of unpaired electrons was held, and a path on which it changes could be lower. There is no zero-point, thermal, spin–orbit or added dispersion term.", "known_errors": "Against measured barriers of interstitials, r²SCAN missed 13 in covalent semiconductors, mostly silicon, by 0.11 eV on average (at worst 0.75 too low); 5 of H, Li and He in TiO₂, SnO₂ and In₂O₃ by 0.42 eV on average (at worst 1.15 too low); and 10 loosely measured ones, most in nitrides, by 0.43 eV on average (at worst 1.15 too low). HSE06 did about as well. None was of a halogen or in HfO₂, ZrO₂ or Al₂O₃, and a measured barrier can include trapping or be along a harder direction. The search can miss a lower form or path. A second one, with other random starts and twice the effort, moved 3 of 97 barriers by over 0.1 eV. VASP, on the same structures, came within 0.02 eV of 18 r²SCAN barriers of closed-shell defects in hosts with a gap, on average, and 0.11 at worst.", "migration_barrier_eV": {"r2SCAN": 2.58, "HSE06": 2.37}, "r2SCAN_barrier_is_for_travel": "in all three dimensions", "directions": {"about": "These are r²SCAN's as relaxed, and those by extent count from form A. Directions and planes are in the conventional cell, and stand for their equivalents, which together may span more dimensions than one path does. All but the lowest had a lighter search, and so are upper bounds.", "r2SCAN_barriers_by_extent_of_travel_eV": {"in all three dimensions": 2.59}}, "path": {"about": "Structures and energies here are r²SCAN's as relaxed, before the final single points, and energies count from form A. A letter stands for all of a form's copies by symmetry, and a hop may be taken either way. Up to five of the lowest forms are listed, with those on the path. Other atoms than those named may lie well off their sites.", "forms": {"A": {"r2SCAN_energy_eV": 0.0, "is": "Co between the sites. Nearest to the guest are 4 C at 1.95 to 2.02 Å and 6 Si at 2.20 to 2.33 Å."}, "B": {"r2SCAN_energy_eV": 1.24, "is": "Co between the sites. Nearest to the guest are 4 Si at 2.07 to 2.08 Å and 6 C at 2.20 Å."}}, "hops": [{"hop": 1, "between": ["B", "A"], "largest_moves": "Co by 1.8 Å", "r2SCAN_energies_along_it_eV": [1.25, 2.59, 1.6, 0.34, -0.01], "is_the_highest": true, "its_moments_or_occupations_change_on_the_way": true}], "a_sequence_of_hops_that_repeats": [1, 1], "at_the_highest_saddle": "Nearest to the guest are 3 C at 1.97 to 2.01 Å and 3 Si at 1.99 to 2.04 Å."}, "r2SCAN_as_relaxed_by_sites_in_the_supercell_eV": {"128": 2.6, "250": 2.59, "128, for the larger cell's form and saddle": 2.6}, "structures": {"about": "The cells are the host's r²SCAN ones. The atoms are those within 4.5 Å of the guest, in Å from it, as r²SCAN relaxed them. The saddle needn't lie beside the lowest form.", "space_group": "F-43m (216)", "conventional_cell_ang": [[4.356, 0.0, 0.0], [0.0, 4.356, 0.0], [0.0, 0.0, 4.356]], "supercell_ang": [[0.0, 10.891, 10.891], [10.891, 0.0, 10.891], [10.891, 10.891, 0.0]], "lowest_form": ["Co 0.00 0.00 0.00", "C -1.03 -1.18 -1.15", "C -1.09 1.15 1.18", "C 1.22 1.10 -1.13", "C 1.21 -1.16 1.12", "Si -2.20 0.02 0.04", "Si 0.04 2.24 0.02", "Si 0.05 0.00 2.26", "Si 0.06 -0.01 -2.27", "Si 0.06 -2.29 0.02", "Si 2.33 -0.01 0.01", "C -3.22 1.09 -1.09", "C -3.22 -1.11 1.11", "C -1.04 3.27 -1.09", "C -1.04 1.09 -3.28", "C -1.04 -1.11 3.29", "C -1.04 -3.30 1.11", "C 1.16 3.27 1.11", "C 1.16 1.08 3.29", "C 1.17 -1.11 -3.28", "C 1.17 -3.31 -1.09", "C 3.35 1.09 1.11", "C 3.35 -1.12 -1.09", "Si -2.12 2.17 -2.17", "Si -2.12 -2.19 2.19", "Si -2.13 -2.21 -2.18", "Si -2.14 2.20 2.22", "Si 2.24 2.17 2.19", "Si 2.24 -2.19 -2.17", "Si 2.26 2.18 -2.18", "Si 2.25 -2.20 2.20"], "highest_saddle": ["Co 0.00 0.00 0.00", "C -1.88 0.36 0.46", "C 0.46 0.36 -1.88", "Si -0.79 1.64 -0.80", "C 0.45 -1.91 0.45", "Si -0.73 -0.81 1.72", "Si 1.72 -0.81 -0.74", "Si 1.49 1.35 1.49", "C 0.40 2.50 0.40", "C 2.69 0.31 0.42", "C 0.42 0.31 2.69", "Si -2.87 -0.75 -0.66", "Si -0.66 -0.75 -2.88", "C -1.75 -1.83 -1.75", "Si -0.66 -2.94 -0.66", "Si -2.88 1.43 1.53", "Si 1.53 1.43 -2.88", "Si 1.53 -2.95 1.52", "C -1.85 2.60 -1.86", "C -1.82 -1.91 2.66", "C 2.66 -1.91 -1.82", "Si -0.68 3.58 1.51", "Si 1.52 3.58 -0.69", "C -1.76 2.51 2.61", "C 2.62 2.51 -1.77", "Si -0.68 1.42 3.72", "Si 3.72 1.42 -0.68", "Si 1.52 -0.78 3.72", "Si 3.72 -0.78 1.52", "C 2.61 -1.85 2.61", "Si -2.89 1.41 -2.89", "C -3.95 0.33 -1.77", "C -1.77 0.33 -3.95", "Si -2.87 -2.96 1.50", "C -3.95 -1.86 0.42", "C 0.42 -1.86 -3.96", "Si 1.51 -2.96 -2.88", "C 2.58 2.48 2.57", "C -1.76 -4.03 0.42", "C 0.42 -4.03 -1.76"]}, "warnings_in_any_run_including_those_set_aside": {"cutoff_below_recommended": "The cutoff of 420 eV is below the recommended 500 eV.", "changed_orbitals": "An atom's p, d or f electrons moved to other orbitals or atoms between two SCF runs.", "lost_moment": "An atom or the cell lost its initial magnetic moment.", "neb_electronic_states": "The barrier may be based on energies from two different electronic states.", "neb_end_point": "The last end point has a residual force of 0.11 eV/Å, so the barrier from this end point is underestimated.", "gap_may_close": "At the first end point: The band gap may be spurious or overestimated because this calculation uses exact exchange with too few k-points."}, "run_times": ["a first look at one charge, with several r²SCAN relaxations side by side, in our DFT code (129 atoms): 422 s on 16 vCPUs (AMD EPYC).", "a stretch of the search, which is many r²SCAN relaxations and elastic bands, in our DFT code, 3 runs (129 to 251 atoms): 3,924 to 6,708 s each on 16 vCPUs (AMD EPYC).", "r²SCAN single point, in our DFT code, 2 runs (129 atoms): 23 to 26 s each on 16 vCPUs (AMD EPYC).", "r²SCAN single point, at the higher cutoff and on the finer mesh, in our DFT code, 2 runs (251 atoms): 254 to 323 s each on 16 vCPUs (AMD EPYC).", "relaxations in r²SCAN and then in HSE06, in our DFT code (129 atoms): 344 s on 16 vCPUs (AMD EPYC).", "elastic bands in r²SCAN and then in HSE06, with their ends' relaxations, in our DFT code (129 atoms): 2,203 s on 16 vCPUs (AMD EPYC).", "HSE06 single point, in our DFT code (129 atoms): 191 s on 16 vCPUs (AMD EPYC)."]}